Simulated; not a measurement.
{"formula": "SrNiOS", "space_group": "P4/nmm", "property": "effective masses", "method": {"name": "r²SCAN without spin–orbit coupling or phonons, as the bare bands' conductivity masses, averaged over each edge's carriers at 300 K", "program": "The DFT code and BoltzTraP2 26.3.1", "known_error": "We have no test on magnets, whose masses depend strongly on the functional."}, "notes": ["A carrier's mass is the harmonic mean over directions.", "The distance to the next band is the least at one k-point, among the states within 0.1 eV of the edge.", "The masses are averaged over magnetic domains.", "The moments are held in their order, which a real crystal may have lost at 300 K. Another order, even of nearly the same energy, can halve or double a heavy mass.", "The remaining notes are on the crystal's structure and ground state.", "r²SCAN can choose the wrong magnetic order, or give one to a crystal that really has none."], "caution": "Some of these results are doubtful; see the notes after them.", "structure": {"origin_choice": 2, "cell": {"a": 4.04, "c": 8.425}, "sites": [["Sr", "2c", 0.25, 0.25, 0.2977], ["Ni", "2c", 0.25, 0.25, 0.9361], ["O", "2a", 0.75, 0.25, 0], ["S", "2c", 0.25, 0.25, 0.6596]], "relaxed_in": "r²SCAN", "starting_structure": "a calculated one from the Open Quantum Materials Database"}, "values": {"electron_mass_mₑ": 1.6, "electron_masses_by_direction_mₑ": {"in the ab plane": 4.6, "along c": 0.7}, "electron_density_of_states_mass_mₑ": 3.5, "effective_density_of_conduction_states_at_300_K_per_cm3": 1.6e+20, "distance_to_the_next_conduction_band_of_its_spin_eV": 0.48, "hole_mass_mₑ": 1.3, "hole_masses_by_direction_mₑ": {"in the ab plane": 0.86, "along c": 27}, "hole_density_of_states_mass_mₑ": 2.0, "effective_density_of_valence_states_at_300_K_per_cm3": 7.2e+19, "distance_to_the_next_valence_band_of_its_spin_eV": 0.37}, "ground_state": {"method": "r²SCAN", "program": "dft", "energy_above_hull_meV_per_atom": 210, "magnetic_order": "antiferromagnetic"}, "notes_on_the_results": {"notes": ["The gap of these bands, 0.72 eV, is well under HSE06's, 2.72, but HSE06 can overstate the gaps of such compounds, so either may be the nearer.", "The magnetic cell is twice as large as the crystal's primitive cell. That folds the bands, so the next band can be the same one, brought from another wavevector.", "The remaining notes are on the crystal's structure and ground state.", "Without a U, the gap in r²SCAN of a compound with moments on an open d shell can be several times too narrow."]}, "run_times": {"this_property": ["r²SCAN single point with band energies, 5 runs (16 atoms, 150 k-points, spin-polarised): from 23 s (bands at 45 k-points) to 45 s (bands at 320 k-points) on 16 vCPUs (AMD EPYC), summing to 2.6 min.", "BoltzTraP2, band interpolation and Boltzmann transport (16 atoms, 8 bands, 509 irreducible k-points): 5 s on 4 vCPUs (AMD EPYC).", "Together these used 42 vCPU-minutes."]}}